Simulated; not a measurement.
{"formula": "YCo3Al2", "space_group": "P6/mmm", "property": "optical response and colour of a metal", "method": {"name": "r²SCAN", "program": "dft", "known_error": "In our tests on 21 metals, its reflectance near 633 nm missed the measured one by 4 percentage points in the median, but by 19 to 28 in copper, TiN and AuAl₂, and in an earlier test by 38 in VN."}, "notes": ["The spectrum is that of independent particles, without local fields or spin–orbit coupling. The free electrons' damping isn't calculated, but taken as 0.1 eV. The transitions between bands are smeared by 0.1 eV, and their lifetimes, which would smooth peaks and dips, are left out.", "A reflectance is a flat surface's at normal incidence, and the colour is that of its mirror reflection in daylight. They and ε are means over polarisations. The film is free-standing and has that mean ε, and the sunlight is AM1.5G. The sphere is far smaller than the wavelength, and a value for a range is a mean over photon energy.", "These are the figures of the magnetic order that is given, and can change much with that order. The plasma energy and colour can be far off if the moments are false.", "The lowest plasmon is taken as the first energy at which ε₁ rises through zero with an ε₂ under 2, or under 5 if that zero is sharp. The strongest peak of energy loss can lie far higher. Over 8 eV ε₁ often grazes zero, so the plasmon can be many eV wide, and another zero could have counted. Its energy hasn't been tested against measurement.", "The remaining notes are on the crystal's structure and ground state.", "r²SCAN puts the magnetic metals Cr, Fe and Co too low in energy beside many of their compounds, so one that has been made can seem unstable, most of all where that element is among its competing phases.", "r²SCAN can give a metal moments that are too large, or that the real one lacks, and can choose the wrong order."], "caution": "The crystal's structure or ground state is in some doubt; see the notes after the results.", "structure": {"cell": {"a": 5.186, "c": 3.799}, "sites": [["Y", "1a", 0, 0, 0], ["Co", "3g", 0.5, 0, 0.5], ["Al", "2c", "1/3", "2/3", 0]], "relaxed_in": "r²SCAN", "starting_structure": "a guess, made by putting other elements into a known structure and scaling its cell"}, "values": {"unscreened_plasma_energy_of_free_electrons_eV": 3.18, "least_unscreened_plasma_energy_over_polarisations_eV": 2.05, "polarisation_of_plasmon_and_onset": "along c", "lowest_plasmon_eV": 16.65, "interband_onset_eV": null, "reflectance_percent": {"450 nm": 48, "550 nm": 53, "633 nm": 55, "650 nm": 55}, "permittivity_at_633_nm": {"ε1": -3.3, "ε2": 17}, "interband_ε2": {"0.5 eV": 89, "0.75 eV": 67, "1 eV": 37, "1.25 eV": 26, "1.5 eV": 18, "2 eV": 17, "3 eV": 8.7, "5 eV": 7.0}, "plasmonic_quality_−ε1/ε2_at_633_nm": 0.19, "colour_CIELAB": {"L*": 78, "a*": 0, "b*": 5, "C*": 5}, "sunlight_absorbed_by_an_opaque_piece_percent": 40, "daylight_through_a_10_nm_film_percent": 29, "width_of_hyperbolic_range_eV": 0.0, "absorption_of_a_small_sphere_in_water_um2_per_um3": {"400 to 700 nm": 21, "700 to 1350 nm": 6.1}, "mean_interband_ε2_from_800_to_2500_nm": 46}, "ground_state": {"method": "r²SCAN", "program": "dft", "energy_above_hull_meV_per_atom": 89, "magnetic_order": "antiferromagnetic"}, "notes_on_the_results": {"notes": ["The free electrons' plasma energy is 3.18 eV (2.0 across c and 4.7 along c). The plasmon is given for light polarised along c, where the crystal conducts best. That polarisation's ε₁ first rises through zero at 6.69 eV, but with an ε₂ of 3.2 that is too damped to count as a plasmon. With such a loss a zero counts only if its width is under a fifth of its energy, and this one's width is 3.47 eV. The lowest zero that is sharp, or has little loss, is the plasmon at 16.65 eV.", "For light polarised along c, the ε₂ of the transitions between bands is already over 1 at 0.3 eV, the lowest energy that is looked at, so no onset is given. A clear window, in which it stays under 1 just above the plasmon, is looked for only where the plasmon lies under 5 eV.", "At 633 nm, depending on the polarisation, it reflects 53% across c and 59% along c, a contrast of 5 points by the unrounded values.", "The absorption of a small sphere of it in water has no strong, clear peak between 0.5 and 5 eV, but rises to 57 μm² per μm³ by 5 eV. The sphere's plasmon needs ε₁ near −3.5 and a small ε₂.", "From 2.86 eV to 5.34 eV, ε₁ is negative for one polarisation and positive for another, and that is the widest of several such stretches. But to count as hyperbolic it has to be larger in size than ε₂ in both, and no such range is 0.05 eV wide. Within that stretch it comes nearest at 3.24 eV, where ε is 2.6 + 8.5i across c and −5.2 + 8.9i along c.", "The remaining notes are on the crystal's structure and ground state.", "The crystal's relaxation moved far from the starting structure.", "Another structure of this formula, one built by analogy with a form of YCo₃Ga₂, in space group P6/mmm too but with its atoms arranged differently, lies 39 meV per atom below the crystal."]}, "run_times": {"this_property": ["r²SCAN single point with independent-particle optics (12 atoms, 700 k-points, 165 bands, k·p interpolation between the k-points, spin-polarised): 51 s on 16 vCPUs (AMD EPYC)."]}}